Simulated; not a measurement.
{"formula": "Ba2PtInO6", "space_group": "R-3m", "property": "core-level shift in X-ray photoemission", "of": {"line": "In 3d", "reference": "indium, in space group 139"}, "method": {"name": "r²SCAN without spin–orbit coupling, with a core electron lifted to the Fermi level on one atom in a supercell of 80 atoms, and the valence electrons relaxed (ΔSCF). Our own script subtracts the reference crystal's result", "program": "VASP 6.6.1", "known_error": "Our only tests on magnets were ten lines of Fe, Co, Ni, NiO, Co₃Sn₂S₂, CuBi₂O₄ and VN (to which r²SCAN gives moments), of which divalent Cu's lay 1.5 eV below the measured one, and the others from 0.7 below to 0.4 above, while in ionic oxides without moments most lines were about 1 eV too high."}, "notes": ["A positive shift is a higher binding energy than the reference's. The initial-state part is from the level's depth in the ground state, and the screening part is positive where the hole is screened less well than in the reference. Satellites, vibrations and surfaces are left out.", "The level's depth is from the crystal's own cell, and the screening part from two runs of the supercell with the same settings, with the hole and without. There the hole's atom is a species of its own, and the others may have softer PAW files.", "The reference was calculated at its measured structure.", "The remaining notes are on the crystal's structure and ground state.", "Without a U, r²SCAN can turn an insulating oxide or halide with moments into a metal.", "The magnetic orders were compared without spin–orbit coupling, which is strong on Pt, and can change which is lowest.", "r²SCAN can give a metal moments that are too large, or that the real one lacks, and can choose the wrong order."], "caution": "Some of these results are doubtful; see the notes after them.", "structure": {"cell": {"a": 5.875, "c": 29.692}, "sites": [["Ba", "6c", 0, 0, 0.1313], ["Ba", "6c", 0, 0, 0.2854], ["Pt", "3a", 0, 0, 0], ["Pt", "3b", 0, 0, 0.5], ["In", "6c", 0, 0, 0.4074], ["O", "18h", 0.156, 0.844, 0.4587], ["O", "18h", 0.1573, 0.8427, 0.0384]], "relaxed_in": "r²SCAN", "starting_structure": "a calculated one from the Alexandria database"}, "values": {"binding_energy_from_the_fermi_level_eV": 442.54, "binding_energy_shift_eV": -1.36, "initial_state_part_eV": -2.27, "screening_part_eV": 0.92, "counted_from": "the Fermi level", "reference_counted_from": "the Fermi level"}, "ground_state": {"method": "r²SCAN", "program": "our DFT code", "energy_above_hull_meV_per_atom": 35, "magnetic_order": "ferromagnetic"}, "notes_on_the_results": {"notes": ["The spins were started in the crystal's ferromagnetic order. The reference, indium, is calculated with no moments allowed, so any shift includes what the moments themselves do.", "A magnetic oxide or halide that has no gap here may be a false metal, whose orbitals can rearrange throughout the supercell once the hole lowers the symmetry, and so make the hole too cheap. A cell of 20 atoms gives the same cost within 0.1 eV, which shows no sign of such a rearrangement. It doesn't tell whether the real crystal has a gap.", "The remaining notes are on the crystal's structure and ground state.", "The Pt ions lie on a symmetry axis and, by a rough count from the net moment, may have their d level partly filled. Uniform strains that split it led to no clearly lower state, but no run started from a Jahn–Teller distortion that alternates from ion to ion. So r²SCAN could have missed a gap that needs such a distortion, or an order of the orbitals or charges.", "Spin–orbit coupling takes the ground state's density of states at the Fermi level from 0.48 to 0.33 per eV per atom.", "Spin–orbit coupling takes the ground state's largest spin moment from 0.39 to 0.26 μB."]}, "run_times": {"this_property": ["VASP, r²SCAN ground state with its core levels, 2 runs: 42 s (1 atom, 20×20×20 k-mesh) and 17 min (20 atoms, 338 k-points, spin-polarised) on 16 vCPUs (AMD EPYC).", "VASP, r²SCAN ΔSCF core-level binding energy from a ground state and a core-hole run, 3 runs: from 3.4 min (20 atoms, 108 k-points, spin-polarised) to 31 min (80 atoms, 3×3×3 k-mesh, spin-polarised) on 16 vCPUs, summing to 39 min.", "Together these used 15 vCPU-hours.", "Its runs, timed or not, include those on its reference."]}}